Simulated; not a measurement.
{"formula": "HfSeS", "space_group": "P2_1/m", "property": "one free layer's structure and bands, and the energy to peel it off the crystal", "method": {"name": "r²SCAN+rVV10, with HSE06 for the gap that is marked so", "program": "dft", "known_error": "In our tests its exfoliation energies lay within the wide scatter of measurements for three crystals and 35% under the one measurement for a fourth, the gaps of 11 monolayers were on average a fifth narrower than tunnelling spectra give on a substrate (which itself narrows them), and the ionisation energies of three dichalcogenides were within 0.15 eV of the usual values on a substrate, so that with the narrow gaps their affinities came out 0.4 to 0.6 eV too large, while wide-gap BN's ionisation energy was 1.5 eV too small. Those tests were all without HSE06."}, "notes": ["Here k is in the reciprocal vectors of the layer's cell.", "The layer's other figures leave out spin–orbit coupling.", "The shortest contact between the crystal's layers is Se–Se.", "The layer was relaxed with about 14 Å of vacuum between its images, keeping its symmetry, and wasn't tested for distortions or unstable vibrations. Its cell is converged to about 0.3% by its stress, with any steps made between relaxations in fixed cells.", "The space group and the ground state are the bulk crystal's, as are the sizes of the errors in the later notes, though their warnings about the method hold for the layer too.", "The remaining notes are on the crystal's structure and ground state.", "With spin–orbit coupling a gap in r²SCAN+rVV10 is usually too narrow, so it needn't be nearer the real one than the gap without."], "caution": "Some of these results are doubtful; see the notes after them.", "structure": {"free_layer": {"layer_group_in_its_standard_setting": "p2_1/m11", "cell": {"a": 3.691, "b": 6.388, "gamma": 90.0}, "columns": ["element", "x", "y", "height_Å"], "atoms": [["Hf", 0.25, 0.7542, -0.011], ["Hf", 0.75, 0.2458, 0.011], ["Se", 0.25, 0.4179, -1.588], ["Se", 0.75, 0.5821, 1.588], ["S", 0.75, 0.9151, -1.407], ["S", 0.25, 0.0849, 1.407]], "relaxed_in": "r²SCAN+rVV10"}, "bulk_crystal": {"cell": {"a": 6.388, "b": 3.691, "c": 6.099, "beta": 90.73}, "sites": [["Hf", "2e", 0.2452, 0.25, 0.0035], ["Se", "2e", 0.5867, 0.25, 0.2583], ["S", "2e", 0.9137, 0.25, 0.7671]], "relaxed_in": "r²SCAN+rVV10", "starting_structure": "a calculated one from the Alexandria database"}}, "values": {"exfoliation_energy_meV_per_Å2": 17.6, "exfoliation_energy_meV_per_atom": 69, "exfoliation_energy_from_a_better_stacking_meV_per_Å2": 17.9, "layer_band_gap_eV": 1.16, "layer_gap_is_direct": null, "layer_least_direct_gap_eV": 1.21, "layer_least_direct_gap_at": "Γ", "layer_band_gap_hse06_eV": 1.59, "layer_band_gap_with_spin_orbit_eV": 1.09, "layer_ionisation_energy_eV": 6.17, "layer_electron_affinity_eV": 5.01, "layer_magnetic_order": "none", "layer_thickness_between_outermost_nuclei_Å": 3.18, "layer_strain_when_freed_percent": 0.0, "layer_spacing_in_the_crystal_Å": 6.1, "shortest_contact_between_layers_Å": 3.66}, "ground_state": {"method": "r²SCAN+rVV10", "program": "dft", "energy_above_hull_meV_per_atom": 2, "magnetic_order": "none"}, "notes_on_the_results": {"notes": ["By an estimate from runs of rigid layers, the crystal would gain 0.4 meV/Å² by sliding its layers to another stacking.", "The layer's gap comes out indirect, with its valence top at Γ and its conduction bottom at a point near k = (0.48, 0.5), but by under 0.1 eV, too little for the method to settle.", "In HSE06, by the DFT code, at the same positions and without spin–orbit coupling, the layer's gap is 1.59 eV, direct or nearly so. The crystal's gap in HSE06 is 1.43 eV.", "In the DFT code's r²SCAN+rVV10, the layer's gap is 1.09 eV with spin–orbit coupling and 1.16 eV without.", "The remaining notes are on the crystal's structure and ground state.", "At its size, the gap in r²SCAN+rVV10 is typically 20 to 40% too narrow, by our tests, and can be under half the real one."]}, "run_times": {"this_property": ["r²SCAN+rVV10 single point, 12 runs (6 atoms): from 8 s (24 k-points, cell with vacuum) to 15 s (120 k-points) on 4 vCPUs (AMD EPYC), summing to 2.3 min.", "r²SCAN+rVV10 relaxation in a fixed cell, 3 runs (6 atoms, 24 k-points, cell with vacuum, 5 steps): 16 to 17 s each on 4 vCPUs (AMD EPYC), summing to 49 s.", "r²SCAN+rVV10 single point with band energies, 2 runs (6 atoms, 24 k-points, bands at 68 k-points, cell with vacuum): 9 to 13 s each on 16 vCPUs (AMD EPYC).", "r²SCAN+rVV10 single point with band energies, 10 runs (6 atoms, 24 k-points, cell with vacuum): from 12 s to 20 s (both of those: bands at 26 k-points) on 4 vCPUs (AMD EPYC), summing to 2.6 min.", "HSE06 single point with band energies (6 atoms, 50 k-points, bands at 4 k-points): 30 s on 32 vCPUs (AMD EPYC).", "HSE06 single point with band energies (6 atoms, 108 k-points, bands at 3 k-points): 22 s on 16 vCPUs (AMD EPYC).", "r²SCAN+rVV10+SOC single point with band energies (6 atoms, 16 k-points, bands at 12 k-points, cell with vacuum): 15 s on 16 vCPUs (AMD EPYC).", "Together these used 54 vCPU-minutes."]}}